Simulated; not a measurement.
{"formula": "In2CrF8", "space_group": "C2/m", "property": "band gap", "method": {"name": "HSE06, without phonons or spin–orbit coupling", "program": "dft", "known_error": "In our tests on 44 magnetic insulators of 3d metals, HSE06 missed the measured gap, mostly an edge of absorption, by 0.7 eV on average, and was usually too wide."}, "notes": ["The least direct gap is taken within one spin.", "HSE06 can hold up moments and open a false gap in a compound that is really a metal, as many with one d electron or a mixed valence are.", "HSE06 with spin–orbit coupling isn't set up here for magnets.", "Spin–orbit coupling, which is left out, may change this gap.", "Coordinates of k are in the reciprocal axes of the conventional cell.", "The remaining notes are on the crystal's structure and ground state.", "r²SCAN+U can choose the wrong magnetic order, or give one to a crystal that really has none."], "caution": "The crystal's structure or ground state is in some doubt; see the notes after the results.", "structure": {"cell": {"a": 8.824, "b": 6.643, "c": 5.141, "beta": 102.92}, "sites": [["In", "4i", 0.3194, 0, 0.5637], ["Cr", "2a", 0, 0, 0], ["F", "4i", 0.1652, 0, 0.8078], ["F", "4i", 0.4383, 0, 0.2517], ["F", "8j", 0.1459, 0.1924, 0.3046]], "relaxed_in": "r²SCAN+U (U = 1 eV on Cr)", "starting_structure": "a calculated one from the Alexandria database"}, "values": {"band_gap_eV": 1.69, "gap_type": "indirect", "valence_top_at": "zone-boundary point k = (1, 0, 0)", "conduction_bottom_at": "Γ", "least_direct_gap_eV": 2.0, "least_direct_gap_at": "Γ", "band_gap_with_spin_orbit_eV": null, "sizes_of_the_largest_moments_within_atomic_spheres_μB": {"Cr": 3.11}}, "ground_state": {"method": "r²SCAN+U", "program": "dft", "energy_above_hull_meV_per_atom": 61, "band_gap_eV": 0.35, "magnetic_order": "ferromagnetic", "kind_of_order_is_decided_in_this_method": false}, "notes_on_the_results": {"notes": ["Both edges belong to the majority spin.", "The remaining notes are on the crystal's structure and ground state.", "The magnetic order is undecided, since the lowest states are too close to rank with confidence.", "The gap depends on the order: in r²SCAN+U and on the same k-points, another state, with opposed spins and no net moment, has a gap that is 0.17 eV wider."]}, "run_times": {"this_property": ["HSE06 single point with band energies (11 atoms, 50 k-points, bands at 4 k-points, spin-polarised): 33 s on 16 vCPUs (AMD EPYC)."]}}